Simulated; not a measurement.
{"formula": "Tl2AcPuS4", "space_group": "P2/m", "property": "magnetic ground state among collinear orders", "method": {"name": "r²SCAN+rVV10", "program": "dft", "known_error": "On compounds of Ce, Yb and the actinides in our tests, it told rightly whether a magnet has a net moment or is an antiferromagnet in 29 of 41, and gave moments to 30 of 43 that have no magnetic order."}, "notes": ["The moments are spins alone, and a site's is that within a sphere whose radius is about 0.4 of its atom's shortest bond.", "A label such as S2 counts that element's sites, in the structure's order.", "The values with spin–orbit coupling rest on a further run, with no atom moved and the spins started along c. All the others leave it out. A small change in an actinide's spin doesn't show that the coupling matters little.", "A partly filled 5f shell has several states in r²SCAN, and a calculation can end in one that is up to 0.1 eV per atom above the lowest, with another gap and another ranking of the magnetic orders.", "The moments on plutonium are the spins alone, without the orbital moment, which opposes the spin and is usually as large or larger. The real moments on plutonium, and their order, may be quite different, or they may vanish. With five 5f electrons plutonium's real moment is about 1 μB at most, and with six it is zero, so a larger spin here doesn't mean a larger real moment.", "r²SCAN puts the filled 5f levels of plutonium too high and the empty ones too low, so the real gap may be much wider than r²SCAN's."], "caution": "Some of these results are doubtful; see the notes after them.", "values": {"magnetic_order": "ferromagnetic", "kind_of_order_is_decided_in_this_method": false, "net_moment_μB_per_formula_unit": 5.0, "magnetisation_T": 0.25, "site_moments_μB": {"Pu": 4.75, "S2": -0.05}, "with_spin_orbit": {"sizes_of_spin_moments_μB": {"Pu": 4.58}, "net_spin_moment_μB_per_formula_unit": 4.85}, "without_it_on_the_same_k_points": {"sizes_of_spin_moments_μB": {"Pu": 4.75}, "net_spin_moment_μB_per_formula_unit": 5.0}, "list_of_orders": [{"order": "parallel spins", "energy_meV_per_magnetic_atom": 0}, {"order": "spins opposed in none of the Pu–Pu pairs at 4.28 Å, all at 7.36 Å and all at 7.75 Å", "energy_meV_per_magnetic_atom": 1.8}, {"order": "spins opposed in all of the Pu–Pu pairs at 4.28 Å, all at 7.36 Å and none at 7.75 Å", "energy_meV_per_magnetic_atom": 2.5}, {"order": "spins opposed in all of the Pu–Pu pairs at 4.28 Å, none at 7.36 Å and all at 7.75 Å", "energy_meV_per_magnetic_atom": 2.8}]}, "structure": {"cell": {"a": 7.4, "b": 4.255, "c": 7.75, "beta": 108.55}, "sites": [["Tl", "1a", 0, 0, 0], ["Tl", "1e", 0.5, 0.5, 0], ["Ac", "1f", 0, 0.5, 0.5], ["Pu", "1g", 0.5, 0, 0.5], ["S", "2m", 0.2515, 0, 0.7115], ["S", "2n", 0.2789, 0.5, 0.2957]], "relaxed_in": "r²SCAN+rVV10", "starting_structure": "a calculated one from the Alexandria database"}, "ground_state": {"method": "r²SCAN+rVV10", "program": "dft", "energy_above_hull_meV_per_atom": 37}, "notes_on_the_results": {"notes": ["A run with spin–orbit coupling can settle in several states, so it was started both afresh and from the saved density of a run without the coupling. The two ended 5 meV per Pu atom apart, which is too close to rank. The values with the coupling are those of the start from the density, and the fresh start had a gap of 0.50 eV. These starts can't rule out a still lower state. Each run that read the density was on the DFT code, and its time includes a repeat of the run that saved it.", "By their coarse meshes of k-points, the list's energies can be several meV off.", "The magnetic order is undecided, since the lowest states are too close to rank with confidence. The values are for one of them.", "This is the lowest state found from nine collinear starts. The list's distances and energies, per Pu, are from rougher runs with fewer k-points, on the structure relaxed from parallel spins. In the rougher runs, an opposed order at +2.8 meV per Pu has a gap in r²SCAN+rVV10 that is 0.16 eV wider than parallel spins'. The list leaves out further states, from +4.4 up."]}}